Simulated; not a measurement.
{"formula": "CaLaY", "space_group": "P4/nmm", "property": "magnetic ground state among collinear orders", "method": {"name": "r²SCAN", "program": "dft", "known_error": "On metals with no moment on V to Ni or in an f shell in our tests, it told rightly whether a magnet has a net moment or is an antiferromagnet in 4 of 7, gave moments to 7 of 18 that have no magnetic order, and made weak magnets' moments several times too large. Its competing phases and elements may have used any of our builds. Put on one zero, their energies agreed within 0.13 meV per atom in nine of ten, but about one magnetic run in fifty ended in another state."}, "notes": ["The moments are spins alone, and a site's is that within a sphere whose radius is about 0.4 of its atom's shortest bond.", "r²SCAN can give a metal moments that are too large, or that the real one lacks, and can choose the wrong order."], "caution": "Some of these results are doubtful; see the notes after them.", "values": {"magnetic_order": "antiferromagnetic", "kind_of_order_is_decided_in_this_method": true, "net_moment_μB_per_formula_unit": 0.0, "site_moments_μB": {"Ca": [0.07, -0.07], "La": [0.09, -0.09]}, "list_of_orders": [{"order": "the ground state's order (spins opposed in half of the La–La pairs at 3.79 Å and half at 9.16 Å)", "energy_meV_per_magnetic_atom": -17.6}, {"order": "spins opposed in none of the La–La pairs at 3.79 Å and all at 9.16 Å", "energy_meV_per_magnetic_atom": -3.2}, {"order": "parallel spins (0.3 μB on La)", "energy_meV_per_magnetic_atom": 0}]}, "structure": {"origin_choice": 2, "cell": {"a": 3.731, "c": 16.513}, "sites": [["Ca", "2c", 0.25, 0.25, 0.0912], ["La", "2c", 0.25, 0.25, 0.73], ["Y", "2c", 0.25, 0.25, 0.4243]], "relaxed_in": "r²SCAN", "starting_structure": "a calculated one from the Alexandria database"}, "ground_state": {"method": "r²SCAN", "program": "dft", "energy_above_hull_meV_per_atom": null}, "notes_on_the_results": {"notes": ["By their coarse meshes of k-points, the list's energies can be several meV off.", "Spins are opposed in half of the La–La pairs at 3.73 Å and in all at 5.28 Å. The spins form (100) layers 1.9 Å apart, two up and two down.", "This is the lowest state found from eight collinear starts. The list's distances and energies, per La, are from rougher runs with fewer k-points, on the structure relaxed from parallel spins. With the two compared states relaxed and with the full k-points, this state lies 32 meV per La below parallel spins. The list leaves out further states, from +23 up.", "In its magnetic order, a distortion strains the crystal by up to 0.3% and shifts atoms by up to 0.03 Å, which is averaged out in the structure that is given."]}}